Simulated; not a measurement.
{"formula": "CoSb3", "space_group": "Im-3", "property": "the optical frequencies, with the atoms that move in each", "method": {"name": "lattice dynamics at Γ, starting from the crystal as relaxed in BEEF-vdW", "program": "VASP 6.6.1", "run_in": "BEEF-vdW", "as_run": ["VASP calculated the vibrations at Γ from displacements in BEEF-vdW, for the relaxed crystal."], "in_general": "The harmonic frequencies at the zone centre of the primitive cell are calculated in the ground state's own method and magnetic order, for a metal or an insulator. They leave out the longitudinal shift, anharmonicity and the rest of the zone, so they can't show that a crystal is stable. Against 15 or more crystals' measurements, r²SCAN's and HSE06's highest frequency was typically 2 or 3% off, more if soft. Our DFT code gives the force constants, or VASP the forces on displaced atoms, from which our own scripts take them. The scripts impose the crystal's symmetry and the acoustic sum rule, and find the modes."}, "notes": ["VASP calculated the vibrations at Γ from displacements in BEEF-vdW, for the relaxed crystal."], "structure": {"cell": {"a": 9.185}, "sites": [["Co", "8c", 0.25, 0.25, 0.25], ["Sb", "24g", 0, 0.1587, 0.334]], "relaxed_in": "BEEF-vdW", "starting_structure": "a measured one from the Crystallography Open Database"}, "values": {"lowest_optical_vibration_at_Γ_in_cm⁻¹": 74, "highest_vibration_at_Γ_without_the_longitudinal_shift_in_cm⁻¹": 250}, "notes_on_the_results": {"notes": ["Optical vibrations at Γ in cm⁻¹, each with the element that has the largest share of its kinetic energy: 74 (×3, 98% Sb), 77 (×3, 100% Sb), 102 (×3, 100% Sb), 107 (79% Sb), 111 (×3, 90% Sb), 122 (×2, 100% Sb), 124 (×2, 79% Sb), 130 (100% Sb), 133 (×3, 96% Sb), 142 (×3, 100% Sb), 163 (×3, 90% Sb), 167 (×3, 100% Sb), 169 (100% Sb), 172 (×2, 100% Sb), 226 (×3, 86% Co), 231 (79% Co), 235 (×3, 89% Co), 243 (×2, 79% Co), 250 (×3, 85% Co).", "Each element's frequency in cm⁻¹, if one of its atoms moved in every primitive cell, all in step, with the other atoms held, as a root mean square over sites and directions: Co 223 and Sb 133. The root mean square of all the frequencies at Γ, with the three acoustic ones as zero, is 160 cm⁻¹."]}, "run_times": {"this_calculation": ["VASP, BEEF-vdW forces in one displaced cell for Γ phonons, 5 runs (16 atoms, 256 k-points): 28 to 61 min each on 16 vCPUs (AMD EPYC), summing to 3.6 h."]}}